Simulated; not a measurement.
{"formula": "Y3Zn4Al2", "space_group": "C2/m", "property": "orbital make-up of the electronic states", "method": {"name": "r²SCAN, with Löwdin's projections of the states", "program": "our DFT code", "known_error": "In our tests on 61 crystals, our DFT code and VASP agreed within 0.05 eV on a centre and 1 point on a share nine times in ten, but another choice of orbitals often changes a share by 10 to 60% of itself, and typically moves a centre by 0.1 eV, or by 0.3 for an early metal's d and 0.7 for a metal's p."}, "notes": ["Our DFT code projects the states on free atoms' orbitals, made orthogonal by Löwdin's method, and our own script averages over energy, so counts and shares are approximate.", "A shell's centre is the mean energy of the middle 80% of its filled states, over all its element's atoms, and its marks are the means around their 10% and 90% points. Its count includes its share of the bonds, so a formally empty shell has one too.", "In our tests against measurement (in arXiv:1505.05245 and arXiv:2007.11150), r²SCAN put the d states of Zn and Cd 1.6 to 3.2 eV too high.", "Energies are from the Fermi level, and states are counted down to −17 eV. A shell may have gaps between its marks, so its centre is a mean and needn't be a level. Weight in a distant band can pull a mark far out, and the centre too.", "Densities of states are of both spins, and are converged to about 5%, except beside narrow peaks and in dips. Those at the Fermi level are averaged over about 0.1 eV, so beside a steep edge they take in its tail.", "The rest of the states lies in shells that aren't named, such as most elements' outer s, or in no orbital, as between the atoms. Most metals' empty p shells aren't projected on, so their neighbours' counts and shares take in part of that weight.", "The d shell of Y is wide enough to take in part of the neighbours' states, so its weight in the filled states and at the Fermi level can be too high."], "values": {"filled_shells": {"Y 4d": {"electrons_per_atom": 2.4, "centre_eV": -1.93, "lower_mark_eV": -5.6, "upper_mark_eV": -0.2}, "Zn 3d": {"electrons_per_atom": 9.9, "centre_eV": -7.31, "lower_mark_eV": -7.6, "upper_mark_eV": -7.0}, "Al 3p": {"electrons_per_atom": 2.9, "centre_eV": -2.14, "lower_mark_eV": -5.6, "upper_mark_eV": -0.6}}, "states_at_the_fermi_level_per_eV_per_atom": 0.6, "mean_states_per_eV_per_atom_in_ranges_from_the_fermi_level": {"−1.5 to 0 eV": 0.61, "−0.3 to 0 eV": 0.56, "0 to 0.3 eV": 0.61, "0 to 1.5 eV": 0.42}, "shares_at_the_fermi_level_percent": {"Y 4d": 68, "Al 3p": 12, "Zn 3d": 1, "the rest": 20}, "states_at_the_fermi_level_per_eV_per_atom_of_its_element": {"Y 4d": 1.22, "Zn 3d": 0.018, "Al 3p": 0.31}}, "structure": {"cell": {"a": 10.544, "b": 4.428, "c": 8.476, "beta": 111.82}, "sites": [["Y", "2a", 0, 0, 0], ["Y", "4i", 0.3383, 0, 0.3257], ["Zn", "4i", 0.0718, 0, 0.4066], ["Zn", "4i", 0.2833, 0, 0.9515], ["Al", "4i", 0.3795, 0, 0.7144]], "relaxed_in": "r²SCAN", "starting_structure": "a calculated one from the Alexandria database"}, "ground_state": {"method": "r²SCAN", "program": "our DFT code", "energy_above_hull_meV_per_atom": 5, "magnetic_order": "none"}, "notes_on_the_results": {"notes": ["Within 1.5 eV of the Fermi level the density of states, per eV and atom and averaged over about 0.1 eV, is highest (0.77) at −0.95 eV. It stays above half of that from −1.88 to +0.78 eV, which reaches beyond those 1.5 eV. Within 1.5 eV of the Fermi level it is lowest (0.30) at +0.95 eV."]}, "run_times": {"this_property": ["Our DFT code, r²SCAN single point with density of states (9 atoms, 9×9×9 k-mesh, 17×17×17 k-mesh for the density of states): 65 s on 16 vCPUs (AMD EPYC)."]}}